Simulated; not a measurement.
{"series": "ScCp2Cl* → Sc(cyclo[CCHCHCHCH])CpCl* + H* (Cp is cyclopentadienyl, C5H5), on the clean faces of conductors", "what_changes": "the face", "about": "These values are gathered from the members' own records, and the series may have further members that aren't given here. A pair of members is compared in the methods that have both. The methods disagree on it if two put it in opposite orders, each by more than any stated margin, and it's otherwise too close to tell if one is within that margin. Signs are counted likewise. A percentage is null where the mean size is within the margin. Agreement between methods doesn't show that they're right.", "quantities": [{"quantity": "the reaction's energy, in eV", "methods_and_checks": ["Plane-wave PAW DFT. rev-vdW-DF2 made the structures and vibrations, from starts that learned potentials proposed, and r²SCAN+rVV10, optB88-vdW and RPBE are single points on those structures. optB88-vdW is close kin to rev-vdW-DF2, so their agreement shows little, and RPBE has no dispersion, so it binds large fragments too weakly. A star marks what is adsorbed. Each fragment is alone in its cell on a clean face, where a film that grows is crowded and rough. Energies are electronic, with no zero-point energy unless they say so. Against 9 binding energies of H, O and small molecules on Ru, Rh and Ir, derived from measurements, the mean absolute error was 0.33 eV (29% of the mean size) in rev-vdW-DF2, 0.49 (43%) in r²SCAN+rVV10, 0.33 (29%) in optB88-vdW and 0.29 (25%) in RPBE. In rev-vdW-DF2, all of them were too strong. RPBE's error is mostly that of NH₃ and two alkanes, which it binds too weakly or not at all. In rev-vdW-DF2, 7 differences between them of over 0.2 eV (0.61 on average) were 25% off, and 100% had the right sign. So rev-vdW-DF2 missed our pass mark (0.2 eV and 25%, with differences under 50% off and 85% right in sign). Trends between faces are barely tested. No measured case had a halogen, a precursor or a large ligand, or was on Mo or a compound. In all 26 whole reactions that were checked against tabulated enthalpies (of metal halides, carbonyls and RuO₄), all four methods put the way from the gaseous precursor to the film too far uphill, by a mean 1.6 to 1.9 eV a molecule (47% to 57% of the mean size). Their spread doesn't show this error, and how it's shared among the steps is unknown."], "members": [{"member": "Al₃Sc(111)", "note": "ScCp2Cl* is taken as it lands from the gas, with no full bond from its Sc to the slab. A form with one may be much lower, and may be the one in which it lands on another face. Sc(cyclo[CCHCHCHCH])CpCl* has a ring that lies on the slab, and holds its Sc by only one carbon, so it's well on the way to splitting.", "rev-vdW-DF2": -0.92, "r²SCAN+rVV10": -0.94, "optB88-vdW": -0.83, "RPBE": -0.19}, {"member": "ScSi(010)", "rev-vdW-DF2": -0.56, "r²SCAN+rVV10": -0.61, "optB88-vdW": -0.59, "RPBE": -0.43}], "agreement": {"margin": 0.05, "all methods but RPBE": {"on_each_member's_sign": {"agree": 2, "disagree": 0}, "on_each_pair's_order": {"agree": 1, "disagree": 0}}, "all methods": {"on_each_member's_sign": {"agree": 2, "disagree": 0}, "on_each_pair's_order": {"agree": 0, "disagree": 1}}, "r²SCAN+rVV10 against rev-vdW-DF2": {"on_each_member's_sign": {"agree": 2, "disagree": 0}, "on_each_pair's_order": {"agree": 1, "disagree": 0}, "mean_difference": -0.035, "mean_absolute_difference_as_percent_of_the_mean_size": 4.7, "mean_absolute_difference_in_changes_between_members_as_percent_of_their_mean_size": 8.3}, "optB88-vdW against rev-vdW-DF2": {"on_each_member's_sign": {"agree": 2, "disagree": 0}, "on_each_pair's_order": {"agree": 1, "disagree": 0}, "mean_difference": 0.03, "mean_absolute_difference_as_percent_of_the_mean_size": 8.1, "mean_absolute_difference_in_changes_between_members_as_percent_of_their_mean_size": 33.3}, "RPBE against rev-vdW-DF2": {"on_each_member's_sign": {"agree": 2, "disagree": 0}, "on_each_pair's_order": {"agree": 0, "disagree": 1}, "mean_difference": 0.43, "mean_absolute_difference_as_percent_of_the_mean_size": 58.1, "mean_absolute_difference_in_changes_between_members_as_percent_of_their_mean_size": 166.7}}}, {"quantity": "the barrier, as the rise from the reactants to the highest of them, the top and the products, in eV", "methods_and_checks": ["Plane-wave PAW DFT. rev-vdW-DF2 made the structures and vibrations, from starts that learned potentials proposed, and r²SCAN+rVV10, optB88-vdW and RPBE are single points on those structures. optB88-vdW is close kin to rev-vdW-DF2, so their agreement shows little, and RPBE has no dispersion, so it binds large fragments too weakly. A star marks what is adsorbed. Each fragment is alone in its cell on a clean face, where a film that grows is crowded and rough. Energies are electronic, with no zero-point energy unless they say so. Against 15 barriers of small molecules on Ru, Rh, Ir and NiAl, derived from measurements (three are those of functionals that match molecular beams, one of them RPBE), the mean absolute error was 0.41 eV (46% of the mean size) in rev-vdW-DF2, 0.50 (55%) in r²SCAN+rVV10, 0.35 (39%) in optB88-vdW and 0.16 (18%) in RPBE. On average rev-vdW-DF2 put the 7 from the gas 0.56 eV (77%) too low, the 5 splittings on the surface 0.29 eV (31%) too low and the 3 recombinations 0.28 eV (22%) too high. In rev-vdW-DF2, 29 differences between them of over 0.2 eV (0.87 on average) were 58% off, and 86% had the right sign. So rev-vdW-DF2 missed our pass mark (0.2 eV and 25%, with differences under 50% off and 85% right in sign). RPBE met it. Trends between faces are barely tested. No measured case had a halogen, a precursor or a large ligand, or was on Mo or a silicide. In all 26 whole reactions that were checked against tabulated enthalpies (of metal halides, carbonyls and RuO₄), all four methods put the way from the gaseous precursor to the film too far uphill, by a mean 1.6 to 1.9 eV a molecule (47% to 57% of the mean size). Their spread doesn't show this error, and how it's shared among the steps is unknown."], "members": [{"member": "Al₃Sc(111)", "note": "ScCp2Cl* is taken as it lands from the gas, with no full bond from its Sc to the slab. A form with one may be much lower, and may be the one in which it lands on another face. Sc(cyclo[CCHCHCHCH])CpCl* has a ring that lies on the slab, and holds its Sc by only one carbon, so it's well on the way to splitting.", "rev-vdW-DF2": 0.59, "r²SCAN+rVV10": 0.58, "optB88-vdW": 0.68, "RPBE": 1.12}, {"member": "ScSi(010)", "rev-vdW-DF2": 0.63, "r²SCAN+rVV10": 0.66, "optB88-vdW": 0.66, "RPBE": 0.74}], "agreement": {"margin": 0.05, "all methods but RPBE": {"on_each_member's_sign": {"agree": 2, "disagree": 0}, "on_each_pair's_order": {"agree": 0, "disagree": 0, "too_close_to_tell": 1}}, "all methods": {"on_each_member's_sign": {"agree": 2, "disagree": 0}, "on_each_pair's_order": {"agree": 0, "disagree": 1}}, "r²SCAN+rVV10 against rev-vdW-DF2": {"on_each_member's_sign": {"agree": 2, "disagree": 0}, "on_each_pair's_order": {"agree": 0, "disagree": 0, "too_close_to_tell": 1}, "mean_difference": 0.01, "mean_absolute_difference_as_percent_of_the_mean_size": 3.3, "mean_absolute_difference_in_changes_between_members_as_percent_of_their_mean_size": null}, "optB88-vdW against rev-vdW-DF2": {"on_each_member's_sign": {"agree": 2, "disagree": 0}, "on_each_pair's_order": {"agree": 0, "disagree": 0, "too_close_to_tell": 1}, "mean_difference": 0.06, "mean_absolute_difference_as_percent_of_the_mean_size": 9.8, "mean_absolute_difference_in_changes_between_members_as_percent_of_their_mean_size": null}, "RPBE against rev-vdW-DF2": {"on_each_member's_sign": {"agree": 2, "disagree": 0}, "on_each_pair's_order": {"agree": 0, "disagree": 0, "too_close_to_tell": 1}, "mean_difference": 0.32, "mean_absolute_difference_as_percent_of_the_mean_size": 52.5, "mean_absolute_difference_in_changes_between_members_as_percent_of_their_mean_size": null}}}]}